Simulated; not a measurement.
{"formula": "Ti2NiPd", "space_group": "Pm", "property": "orbital make-up of the electronic states", "method": {"name": "r²SCAN, with Löwdin's projections of the states", "program": "our DFT code", "known_error": "In our tests on 61 crystals, our DFT code and VASP agreed within 0.05 eV on a centre and 1 point on a share nine times in ten, but another choice of orbitals often changes a share by 10 to 60% of itself, and typically moves a centre by 0.1 eV, or by 0.3 for an early metal's d and 0.7 for a metal's p."}, "notes": ["Our DFT code projects the states on free atoms' orbitals, made orthogonal by Löwdin's method, and our own script averages over energy, so counts and shares are approximate.", "A shell's centre is the mean energy of the middle 80% of its filled states, over all its element's atoms, and its marks are the means around their 10% and 90% points. Its count includes its share of the bonds, so a formally empty shell has one too.", "Energies are from the Fermi level, and states are counted down to −12 eV, or −17 for Ti 3d. A shell may have gaps between its marks, so its centre is a mean and needn't be a level. Weight in a distant band can pull a mark far out, and the centre too.", "Densities of states are of both spins, and are converged to about 5%, except beside narrow peaks and in dips. Those at the Fermi level are averaged over about 0.1 eV, so beside a steep edge they take in its tail.", "The rest of the states lies in shells that aren't named, such as most elements' outer s, or in no orbital, as between the atoms. Most metals' empty p shells aren't projected on, so their neighbours' counts and shares take in part of that weight."], "caution": "The crystal's structure or ground state is in some doubt; see the notes after the results.", "structure": {"cell": {"a": 2.773, "b": 4.378, "c": 4.798, "beta": 96.01}, "sites": [["Ti", "1a", 0, 0, 0], ["Ti", "1b", 0.1598, 0.5, 0.6018], ["Ni", "1a", 0.6036, 0, 0.4871], ["Pd", "1b", 0.5588, 0.5, 0.1324]], "relaxed_in": "r²SCAN", "starting_structure": "a calculated one from the Open Quantum Materials Database"}, "values": {"filled_shells": {"Ti 3d": {"electrons_per_atom": 2.9, "centre_eV": -1.91, "lower_mark_eV": -4.7, "upper_mark_eV": -0.3}, "Ni 3d": {"electrons_per_atom": 8.8, "centre_eV": -2.18, "lower_mark_eV": -3.3, "upper_mark_eV": -1.3}, "Pd 4d": {"electrons_per_atom": 9.1, "centre_eV": -4.3, "lower_mark_eV": -5.3, "upper_mark_eV": -2.6}}, "states_at_the_fermi_level_per_eV_per_atom": 0.86, "mean_states_per_eV_per_atom_in_ranges_from_the_fermi_level": {"−1.5 to 0 eV": 0.81, "−0.3 to 0 eV": 0.87, "0 to 0.3 eV": 0.79, "0 to 1.5 eV": 1.11}, "shares_at_the_fermi_level_percent": {"Ti 3d": 64, "Ni 3d": 14, "Pd 4d": 5, "the rest": 17}, "states_at_the_fermi_level_per_eV_per_atom_of_its_element": {"Ti 3d": 1.09, "Ni 3d": 0.5, "Pd 4d": 0.18}}, "ground_state": {"method": "r²SCAN", "program": "our DFT code", "energy_above_hull_meV_per_atom": 62, "magnetic_order": "antiferromagnetic", "kind_of_order_is_decided_in_this_method": false}, "notes_on_the_results": {"notes": ["Within 1.5 eV of the Fermi level the density of states, per eV and atom and averaged over about 0.1 eV, is highest (1.41) at +0.45 eV. Within 1.5 eV of the Fermi level it is lowest (0.55) at −1.25 eV.", "The remaining notes are on the crystal's structure and ground state.", "The magnetic order is undecided, since the lowest states are too close to rank with confidence. DFT often gives a metal weak moments that the real one lacks, so this one's may not be real."]}, "run_times": {"this_property": ["Our DFT code, r²SCAN single point with density of states (8 atoms, 416 k-points, 2,520-point k-mesh for the density of states, spin-polarised): 46 s on 16 vCPUs (AMD EPYC)."]}}